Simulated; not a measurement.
{"material": "amorphous SiO₂/largely crystalline HfO₂ with an oxide layer of 50% Mg and 50% Sc", "family": "dipole layers between amorphous silica and largely crystalline hafnia", "design": {"dopant": "Sc", "codopant": "Mg", "share": 50}, "added_cations_1e14_per_cm2": {"Mg": 3.63, "Sc": 3.63}, "method": "Learned potentials made this structure. NEP89 quenched the two films, and PET-MAD relaxed them, and then, with every mass set to 25 u, melted the middle of the stack at 5000 K, held it at 3200 K for 4.5 ps, cooled it to 1400 K in 9 ps and then to 100 K, and relaxed it. r²SCAN at 500 eV (PAW, Γ point, dipole correction) then relaxed it for up to 12 steps, towards 0.12 eV/Å. Atoms tagged 0 stayed where the potentials put them, and those tagged 2 moved as one body. The undoped stacks' and crystalline oxides' values were calculated beforehand in the DFT code, with the same PAW files. A threshold shift is the vacuum step of a blank, which is the same stack with a layer of HfO₂, less this stack's.", "check_against_measurements": "This method missed its check: for six elements, differences between mean shifts were 0.32 V off, where 0.25 was allowed and predicting no change gives 0.44. That supports a large change's direction, and not its size. The other quantities are unchecked. Measured with Sc alone, in other stacks: −0.05 V for a whole film of its oxide, with fixed charge taken out (Adachi et al., ECS Transactions 11(4), 157, 2007).", "limits": "There is no silicon channel, gate metal or fixed charge, and the layer was put at the interface by hand. The potentials have no explicit long-range electrostatics. PET-MAD's energies favour large dipoles more than r²SCAN's do, so it probably exaggerates differences between layers. The slab's free faces can set its gap. The melt's height is fixed by an assumed volume for each oxide, which the added thickness mostly repeats.", "note": "This is one small glass. Its step scatters from glass to glass by 0.6 to 1.2 V, depending on the layer, so only the mean of many is a prediction. A state's shares are as the DFT code divides it among the atoms, and another division would give other shares.", "zero_of_the_shifts": "The blank only adds HfO₂ to HfO₂, which should shift nothing, yet its vacuum step lies 0.26 ± 0.05 V from that of the stack with no layer, for an unknown cause. So the zero of these shifts is unsure by about that much, and those from the blank were mostly more negative than the measured ones.", "threshold_shift_of_all_cells_V": {"mean": -0.277, "standard_error": 0.072, "cells": 128, "mean_from_the_stack_with_no_layer": -0.012}, "r2SCAN": {"vacuum_step_hafnia_less_silica_eV": 1.276, "slab_gap_eV": 4.018, "highest_filled_state_shares": {"Si": 0.0, "O": 0.94, "Hf": 0.06, "Sc": 0.0, "Mg": 0.0}, "lowest_empty_state_shares": {"Si": 0.23, "O": 0.64, "Hf": 0.03, "Sc": 0.07, "Mg": 0.03}, "threshold_shift_V": -1.672, "largest_force_left_eV_per_angstrom": 0.089, "dopants": {"Mg": {"effective_coordination_number": 4.44, "oxygen_bond_angstrom": 2.025, "share_of_its_oxygens_on_Si": 0.69, "share_of_its_oxygens_on_Hf": 0.44}, "Sc": {"effective_coordination_number": 4.66, "oxygen_bond_angstrom": 2.061, "share_of_its_oxygens_on_Si": 0.53, "share_of_its_oxygens_on_Hf": 0.47}}, "Si_O_Si_bridges": 40, "oxygens_on_one_Si": 16, "O_O_bonds": 0}, "structure_from_the_learned_potentials": {"cell_angstrom": [10.5, 10.5, 29.0], "elements": "Si O O Si Si Si Si O O Si Si O Si O O O O O O Si O O Si O O O O Si O Si O Si O O O O O O Si O O O Si O Si O Si Si O Si O Si Si O O Si O O O O O O O Si O Si O O O O O O O O O O Hf O O O O O O Hf Hf O Hf Hf Hf Hf O Hf O O Hf Hf Hf O O O O O O Hf Hf O O O O O O O Hf O O Hf O O O O O Hf O Hf O O O O O O O Hf O Hf O Hf Hf O O O Hf O Hf Hf Sc O O O O O O O O Sc O O Mg Mg Mg Sc Mg Sc", "tags": "111001111100101010001101100110101000101010111000011100101001101101110101111211211211111112111211211121221121112122111221211122121221121121112211111111111111111111", "positions_angstrom": [[2.2, 10.007, 15.872], [3.478, 3.025, 10.412], [4.093, 7.519, 11.201], [3.596, 3.694, 6.489], [5.059, 10.08, 8.309], [8.763, 6.089, 13.014], [4.833, 9.874, 14.014], [0.66, 2.432, 11.397], [2.079, 1.032, 16.525], [3.612, 6.011, 11.384], [6.963, 6.134, 8.077], [6.933, 4.547, 8.367], [0.638, 9.804, 10.908], [4.485, 0.013, 5.099], [4.861, 4.96, 11.577], [4.47, 0.942, 7.613], [2.06, 10.498, 10.987], [0.477, 1.61, 7.756], [4.698, 9.013, 7.162], [1.615, 8.083, 6.948], [2.579, 5.913, 12.613], [10.295, 6.088, 9.206], [4.222, 6.594, 6.442], [10.022, 5.99, 11.838], [8.742, 3.656, 10.331], [10.227, 4.294, 7.098], [6.672, 10.283, 8.476], [4.811, 8.95, 11.146], [0.922, 9.774, 14.977], [5.058, 1.201, 6.096], [1.504, 6.322, 15.144], [3.952, 9.093, 5.698], [10.184, 0.042, 9.661], [4.401, 7.62, 5.162], [2.312, 8.982, 5.739], [0.42, 6.954, 6.876], [4.403, 9.819, 12.448], [8.428, 6.353, 7.374], [2.962, 4.077, 9.264], [5.656, 6.439, 7.185], [0.778, 8.183, 10.674], [4.059, 3.789, 8.037], [4.912, 3.393, 11.173], [2.607, 1.85, 13.982], [7.493, 3.417, 9.385], [4.502, 2.638, 5.645], [7.608, 0.792, 7.577], [0.862, 3.185, 7.573], [8.03, 2.126, 8.448], [7.321, 7.47, 10.864], [3.551, 4.652, 14.719], [10.156, 7.0, 10.54], [9.959, 5.845, 7.615], [2.048, 3.235, 6.473], [8.82, 7.927, 10.489], [10.395, 0.1, 8.01], [6.714, 6.886, 9.48], [1.39, 3.783, 9.0], [3.802, 5.15, 5.841], [4.473, 9.718, 9.758], [8.228, 1.252, 11.959], [8.996, 0.065, 7.148], [1.091, 4.086, 13.798], [9.256, 0.645, 13.075], [0.916, 9.347, 7.749], [2.156, 5.286, 14.084], [6.188, 2.963, 10.297], [6.412, 8.738, 11.266], [6.688, 1.162, 6.261], [2.993, 5.544, 9.942], [2.917, 7.122, 7.357], [8.763, 4.584, 13.609], [3.776, 10.351, 19.837], [10.105, 5.352, 18.886], [6.738, 8.357, 19.844], [6.827, 0.245, 23.901], [8.216, 3.246, 15.299], [1.573, 3.957, 16.438], [8.756, 6.021, 22.261], [9.081, 7.241, 14.039], [5.539, 0.783, 14.317], [10.021, 3.981, 21.52], [7.372, 1.52, 16.344], [5.958, 2.398, 17.736], [1.036, 2.456, 15.198], [6.647, 9.027, 17.278], [0.376, 5.726, 16.86], [2.624, 7.845, 18.749], [0.285, 2.336, 20.47], [5.354, 5.822, 22.77], [9.151, 7.53, 20.093], [5.701, 2.412, 21.05], [3.747, 7.37, 20.457], [3.667, 9.413, 22.729], [5.717, 9.987, 19.094], [10.4, 5.967, 20.896], [7.693, 7.6, 21.555], [4.39, 2.379, 19.512], [8.528, 10.189, 14.13], [7.39, 6.303, 18.329], [6.739, 4.823, 23.745], [4.729, 0.601, 17.597], [0.459, 7.522, 22.025], [5.587, 9.864, 22.71], [2.922, 1.351, 18.436], [4.642, 8.268, 18.408], [7.5, 2.688, 21.811], [6.281, 6.068, 20.984], [4.172, 5.019, 18.969], [1.028, 8.188, 19.649], [2.078, 2.484, 21.646], [8.9, 9.743, 16.643], [2.831, 0.556, 21.473], [6.152, 7.892, 22.881], [7.06, 0.973, 18.743], [5.541, 6.554, 19.166], [1.943, 3.162, 19.106], [6.472, 0.277, 21.094], [4.712, 4.108, 21.748], [9.824, 7.443, 16.897], [3.6, 6.553, 23.273], [3.009, 4.123, 20.529], [5.854, 8.787, 14.633], [8.897, 0.974, 17.754], [8.635, 9.279, 22.172], [9.979, 0.813, 21.616], [2.106, 6.153, 17.872], [8.991, 2.408, 23.85], [9.287, 9.924, 19.115], [1.927, 5.647, 21.238], [4.547, 1.299, 22.297], [8.445, 8.27, 18.169], [7.011, 3.907, 16.826], [8.269, 0.937, 22.731], [9.865, 2.053, 16.301], [10.29, 9.305, 20.883], [8.393, 4.064, 22.946], [9.402, 2.59, 18.981], [1.416, 0.734, 19.663], [4.784, 6.359, 16.74], [2.55, 7.68, 22.028], [1.545, 9.611, 21.777], [8.296, 4.467, 18.36], [3.47, 4.872, 16.921], [4.516, 2.756, 14.534], [2.499, 9.036, 17.128], [6.715, 3.54, 19.326], [9.274, 4.616, 16.47], [4.286, 3.021, 16.679], [3.559, 9.635, 15.009], [10.311, 10.198, 12.247], [6.527, 3.132, 14.225], [7.44, 6.408, 12.078], [2.352, 1.719, 11.914], [9.866, 2.018, 13.796], [4.741, 2.384, 12.394], [6.57, 1.721, 12.852], [7.147, 10.193, 15.559], [10.196, 3.805, 12.402], [4.894, 8.28, 16.394], [9.515, 1.847, 10.482], [9.776, 8.713, 15.144]]}, "structure_after_r2SCAN": {"cell_angstrom": [10.5, 10.5, 29.0], "elements": "Si O O Si Si Si Si O O Si Si O Si O O O O O O Si O O Si O O O O Si O Si O Si O O O O O O Si O O O Si O Si O Si Si O Si O Si Si O O Si O O O O O O O Si O Si O O O O O O O O O O Hf O O O O O O Hf Hf O Hf Hf Hf Hf O Hf O O Hf Hf Hf O O O O O O Hf Hf O O O O O O O Hf O O Hf O O O O O Hf O Hf O O O O O O O Hf O Hf O Hf Hf O O O Hf O Hf Hf Sc O O O O O O O O Sc O O Mg Mg Mg Sc Mg Sc", "tags": "111001111100101010001101100110101000101010111000011100101001101101110101111211211211111112111211211121221121112122111221211122121221121121112211111111111111111111", "positions_angstrom": [[2.308, 9.911, 15.804], [3.502, 3.002, 10.394], [4.177, 7.475, 11.17], [3.596, 3.694, 6.489], [5.059, 10.08, 8.309], [8.819, 6.022, 12.953], [4.925, 9.816, 13.958], [0.739, 2.395, 11.33], [2.196, 0.935, 16.446], [3.672, 5.978, 11.362], [6.963, 6.134, 8.077], [6.933, 4.547, 8.367], [0.71, 9.775, 10.846], [4.485, 0.013, 5.099], [4.911, 4.916, 11.529], [4.47, 0.942, 7.613], [2.131, 10.47, 10.852], [0.477, 1.61, 7.756], [4.698, 9.013, 7.162], [1.615, 8.083, 6.948], [2.647, 5.883, 12.587], [10.317, 6.068, 9.188], [4.222, 6.594, 6.442], [10.093, 5.969, 11.798], [8.776, 3.65, 10.299], [10.227, 4.294, 7.098], [6.672, 10.283, 8.476], [4.87, 8.913, 11.128], [1.034, 9.682, 14.9], [5.058, 1.201, 6.096], [1.588, 6.241, 15.091], [3.952, 9.093, 5.698], [10.202, 0.024, 9.645], [4.401, 7.62, 5.162], [2.312, 8.982, 5.739], [0.42, 6.954, 6.876], [4.438, 9.792, 12.406], [8.428, 6.353, 7.374], [2.965, 4.063, 9.27], [5.656, 6.439, 7.185], [0.84, 8.157, 10.597], [4.059, 3.789, 8.037], [4.951, 3.349, 11.144], [2.709, 1.761, 13.919], [7.513, 3.418, 9.376], [4.502, 2.638, 5.645], [7.608, 0.792, 7.577], [0.862, 3.185, 7.573], [8.03, 2.126, 8.448], [7.375, 7.452, 10.849], [3.649, 4.561, 14.647], [10.206, 6.987, 10.516], [9.959, 5.845, 7.615], [2.048, 3.235, 6.473], [8.87, 7.914, 10.465], [10.395, 0.1, 8.01], [6.732, 6.905, 9.462], [1.39, 3.783, 9.0], [3.802, 5.15, 5.841], [4.504, 9.68, 9.747], [8.327, 1.189, 11.903], [8.996, 0.065, 7.148], [1.207, 4.0, 13.734], [9.355, 0.577, 13.023], [0.916, 9.347, 7.749], [2.254, 5.208, 14.045], [6.215, 2.92, 10.253], [6.473, 8.723, 11.255], [6.688, 1.162, 6.261], [3.017, 5.529, 9.93], [2.917, 7.122, 7.357], [8.844, 4.516, 13.53], [3.909, 10.228, 19.735], [10.239, 5.235, 18.804], [6.888, 8.246, 19.742], [6.971, 0.133, 23.807], [8.306, 3.153, 15.234], [1.699, 3.864, 16.369], [8.901, 5.909, 22.167], [9.106, 7.182, 13.973], [5.641, 0.715, 14.251], [10.165, 3.869, 21.425], [7.497, 1.432, 16.258], [6.087, 2.289, 17.669], [1.145, 2.366, 15.149], [6.777, 8.9, 17.171], [0.49, 5.611, 16.821], [2.77, 7.743, 18.666], [0.42, 2.23, 20.384], [5.499, 5.709, 22.676], [9.299, 7.415, 20.002], [5.841, 2.312, 20.974], [3.9, 7.248, 20.363], [3.812, 9.301, 22.635], [5.85, 9.871, 19.01], [10.542, 5.858, 20.822], [7.838, 7.487, 21.46], [4.552, 2.244, 19.422], [8.633, 10.103, 14.055], [7.535, 6.191, 18.244], [6.884, 4.711, 23.65], [4.87, 0.476, 17.493], [0.604, 7.41, 21.931], [5.731, 9.752, 22.616], [3.065, 1.238, 18.346], [4.784, 8.161, 18.316], [7.645, 2.576, 21.717], [6.427, 5.957, 20.888], [4.334, 4.894, 18.881], [1.186, 8.083, 19.57], [2.223, 2.372, 21.551], [9.009, 9.64, 16.56], [2.976, 0.444, 21.379], [6.297, 7.78, 22.787], [7.202, 0.845, 18.642], [5.688, 6.446, 19.086], [2.109, 3.06, 19.007], [6.617, 0.165, 20.999], [4.857, 3.996, 21.653], [9.944, 7.334, 16.804], [3.745, 6.441, 23.178], [3.154, 4.01, 20.455], [5.951, 8.713, 14.524], [9.03, 0.854, 17.684], [8.78, 9.167, 22.078], [10.124, 0.701, 21.522], [2.24, 6.051, 17.803], [9.136, 2.296, 23.756], [9.444, 9.805, 19.023], [2.072, 5.535, 21.144], [4.692, 1.187, 22.203], [8.578, 8.154, 18.085], [7.12, 3.809, 16.764], [8.414, 0.825, 22.637], [9.987, 1.938, 16.219], [10.435, 9.197, 20.805], [8.538, 3.952, 22.852], [9.545, 2.474, 18.886], [1.562, 0.64, 19.573], [4.872, 6.264, 16.618], [2.695, 7.568, 21.934], [1.69, 9.499, 21.683], [8.428, 4.35, 18.282], [3.598, 4.774, 16.873], [4.615, 2.68, 14.494], [2.616, 8.941, 17.051], [6.868, 3.422, 19.251], [9.396, 4.505, 16.385], [4.414, 2.911, 16.601], [3.661, 9.564, 14.944], [10.429, 10.14, 12.208], [6.619, 3.055, 14.152], [7.494, 6.338, 12.01], [2.418, 1.652, 11.883], [9.968, 1.95, 13.723], [4.805, 2.318, 12.339], [6.653, 1.648, 12.782], [7.26, 10.098, 15.484], [10.298, 3.741, 12.39], [5.019, 8.187, 16.31], [9.574, 1.848, 10.457], [9.889, 8.61, 15.081]]}, "run_times": ["melt and quench of 2 cells with the learned potential PET-MAD, 64 runs (162 atoms): 2,001 to 4,975 s each on 4 vCPUs (AMD EPYC, Intel Xeon).", "r²SCAN relaxation, 128 runs (162 atoms): 108 to 693 s each on 16 vCPUs (AMD EPYC, Intel Xeon).", "HSE06 single point, 4 runs (162 atoms): 415 to 692 s each on 16 vCPUs (AMD EPYC)."]}